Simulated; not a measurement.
{"formula": "Sb", "space_group": "Cmce", "property": "relaxed structure and formation energy", "method": {"name": "r²SCAN+rVV10", "program": "dft", "known_error": "On layered crystals in our tests, it missed measured formation enthalpies by 0.08 eV per atom and volumes by 1.9% on average. Its competing phases and elements may have used any of our builds. Put on one zero, their energies agreed within 0.13 meV per atom in nine of ten, but about one magnetic run in fifty ended in another state."}, "notes": ["A learned potential took the relaxation's first steps, and DFT finished it. No distortion of lower symmetry was looked for, except any that an order of spins or orbitals brings, so the crystal may be unstable against one.", "The values with spin–orbit coupling rest on a further run, with no atom moved. All the others leave it out.", "The hull is built from a list of measured and predicted phases of these elements, in the same method. Most of those were relaxed by a learned potential and then loosely by DFT, which in a few left the potential's cell as it was.", "The states at the Fermi level are averaged over about 0.1 eV.", "The formation energy is relative to rhombohedral Sb."], "structure": {"cell": {"a": 4.29, "b": 12.311, "c": 4.835}, "sites": [["Sb", "8f", 0, 0.1145, 0.0498]], "relaxed_in": "r²SCAN+rVV10", "before_relaxation": {"source": "a calculated one from the Alexandria database", "space_group": "Cmce", "cell": {"a": 4.355, "b": 12.424, "c": 4.799}, "sites": [["Sb", "8f", 0, 0.1154, 0.0452]]}}, "values": {"formation_energy_eV_per_atom": 0.039, "energy_above_hull_meV_per_atom": 39, "cohesive_energy_eV_per_atom": 2.76, "band_gap_eV": 0.0, "states_at_fermi_level_per_eV_per_atom": 0.09, "unenhanced_sommerfeld_coefficient_mJ_per_K2_per_mol_of_atoms": 0.2, "density_g_per_cm3": 6.33, "volume_Å3_per_atom": 31.92, "magnetic_order": "none", "formation_energy_with_spin_orbit_eV_per_atom": 0.04, "band_gap_with_spin_orbit_eV": 0.0, "states_at_fermi_level_with_spin_orbit_per_eV_per_atom": 0.09, "dimensions_of_bonding": 2, "is_polar": false, "nearest_neighbours_Å": {"Sb–Sb": 2.86}, "neighbours": {"Sb": "3 Sb (1 at 2.86 and 2 at 2.89 Å) [trigonal pyramid]"}}, "measured": ["Measured on Sb (rhombohedral, R-3m): Sommerfeld coefficient 0.105 mJ/(K²·mol of atoms).", "Measured on Sb (R-3m): Sommerfeld coefficient 0.112 mJ/(K²·mol of atoms) (low-temperature calorimetry).", "Measured on Sb (R-3m): Sommerfeld coefficient 0.11 mJ/(K²·mol of atoms) (low-temperature heat capacity).", "Measured on Sb (amorphous): band gap 0.1 eV.", "Measured on Sb (R-3m): cohesive energy 2.7 eV per atom (sublimation energy).", "Measured on Sb (R-3m): cohesive energy 2.7 eV per atom (0 K).", "Measured on Sb (R-3m): cohesive energy 262.3 kJ/mol, or 2.719 eV per atom (sublimation enthalpy at 298 K).", "Measured on Sb (rhombohedral, R-3m): density 6.7 g/cm³ (293 K).", "Measured on Sb (hexagonal, R-3m): density 6.69 g/cm³ (293 K).", "Measured on Sb (amorphous, IV, explosive): formation enthalpy 2.54 kcal/mol (298 K, relative to crystalline Sb III).", "Measured on Sb (amorphous, IV explosive): formation enthalpy 2.54 kcal/mol (298 K).", "Measured on Sb (R-3m): volume 30.21 Å³/atom (299 K, diffraction).", "Measured on Sb (R-3m): volume 30.20 Å³/atom (diffraction)."], "notes_on_the_results": {"notes": ["The strongest bonds, judged by their lengths, form layers, and the shortest contact between those is Sb–Sb at 4.00 Å.", "Another structure of this formula, a measured one (COD 9009655) in space group R-3m, lies 38 meV per atom below the crystal. That structure has a formation energy of 0.001 eV per atom and 31.2 Å³ per atom, and is listed with 2 atoms in its primitive cell. On its own mesh of k-points, that structure's gap is zero in r²SCAN+rVV10.", "No moments survive from a start with parallel spins.", "It has no gap, as the valence and conduction bands overlap, by at least 0.42 eV.", "With spin–orbit coupling it has no gap, as the valence and conduction bands overlap by at least 0.44 eV. Without it there is none, as they overlap by at least 0.42 eV. The two overlaps come from different k-points, so a change in them needn't all be the coupling's."]}, "run_times": {"relaxation_and_ground_state": ["The learned potential PET-MAD, first guess at the structure, which DFT may not use (4 atoms): 17 s on 4 vCPUs (AMD EPYC).", "r²SCAN+rVV10 single point (4 atoms, 72 k-points, spin-polarised): 8 s on 4 vCPUs (AMD EPYC).", "r²SCAN+rVV10 relaxation (4 atoms, 270 k-points, 8 steps): 18 s on 4 vCPUs (AMD EPYC).", "r²SCAN+rVV10 relaxation (4 atoms, 1,728 k-points, 7 steps): 18 s on 16 vCPUs (AMD EPYC).", "r²SCAN+rVV10 single point with band energies, 2 runs (4 atoms, 420 k-points): 8 s (bands at 268 k-points) and 10 s (bands at 916 k-points) on 16 vCPUs (AMD EPYC).", "r²SCAN+rVV10 single point with band energies, 2 runs (4 atoms, 420 k-points): 7 s (bands at 15 k-points) and 9 s (bands at 36 k-points) on 4 vCPUs (AMD EPYC).", "r²SCAN+rVV10 single point with density of states (4 atoms, 1,296 k-points): 12 s on 16 vCPUs (AMD EPYC).", "r²SCAN+rVV10+SOC single point with density of states (4 atoms, 1,296 k-points): 22 s on 16 vCPUs (AMD EPYC).", "r²SCAN+rVV10+SOC single point with band energies (4 atoms, 1,296 k-points, bands at 14 k-points): 23 s on 16 vCPUs (AMD EPYC).", "Together these used 29 vCPU-minutes."]}}